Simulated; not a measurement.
{"formula": "Ag3SnP7", "space_group": "P2_1/m", "property": "large polarons", "method": {"name": "r²SCAN, by Fröhlich's model and Feynman's solution of it, from the band masses, the Born charges and the vibrations at Γ", "program": "dft", "known_error": "In our tests on six simple semiconductors and halides, the electrons' coupling lay within 20% of the value that follows from measurements in five (listed by Devreese, arXiv:cond-mat/0004497) and was half of it in CuCl (whose measured phonon we took from memory), and holes, edges of d or f bands and compounds of Pb, Bi or Po weren't tested."}, "notes": ["Spin–orbit coupling is left out. Where an edge is made of the levels of Sn, other than s levels, it can change that carrier's mass severalfold, and the other values change with the mass.", "Masses are in electron masses, at the polar phonons' energy from each band edge, and α is the Fröhlich coupling. The model leaves out short-range forces, which can trap a carrier whatever its α.", "Here k is in the reciprocal vectors of the cell that is given."], "caution": "Some of these results are doubtful; see the notes after them.", "structure": {"cell": {"a": 6.387, "b": 11.139, "c": 6.539, "beta": 108.28}, "sites": [["Ag", "2e", 0.0745, 0.25, 0.3252], ["Ag", "4f", 0.3084, 0.6033, 0.684], ["Sn", "2e", 0.6922, 0.25, 0.9569], ["P", "2e", 0.2695, 0.25, 0.7257], ["P", "4f", 0.1664, 0.081, 0.8412], ["P", "4f", 0.1958, 0.5901, 0.2833], ["P", "4f", 0.2788, 0.0888, 0.195]], "relaxed_in": "r²SCAN", "starting_structure": "a measured one from the Crystallography Open Database"}, "values": {"electron_frohlich_coupling": 0.087, "electron_polaron_binding_meV": 1.7, "electron_polaron_mass_m_e": 0.38, "hole_frohlich_coupling": 0.111, "hole_polaron_binding_meV": 2.1, "hole_polaron_mass_m_e": 0.59, "mean_longitudinal_polar_phonon_meV": 19}, "ground_state": {"method": "r²SCAN", "program": "dft", "energy_above_hull_meV_per_atom": 0, "magnetic_order": "none"}, "notes_on_the_results": {"notes": ["ε∞ is 14.30 and ε₀ is 15.4, and 1/ε∞ − 1/ε₀, as a mean over directions, is 0.00498. The longitudinal polar modes that screen most lie between 11 and 38 meV. One mean stands for them only roughly.", "Electrons, at a point near k = (0.2, 0, 0.42): the conductivity mass is 0.37, and α uses ⟨√m⟩² = 0.41. Summed over the polar modes, α is 0.09, and with a mean phonon of 19 meV the length √(ħ/2mω) is 22.1 Å. The polaron is bound by 1.7 meV, and its mass is 0.38. With the band's anisotropy, the coupling is taken to add to the polaron's mass as α = 0.10 would in a round band. By direction and band, the masses run from about 0.24 to 0.95 or more, so one mass stands for them only roughly. At 0.20 Å⁻¹ from this edge the band is still within 0.05 eV of it, where even the heaviest fitted mass would put it 0.16 eV away. So the band is flatter along that way than the model takes it to be, or has another valley there, and these carriers' values are rough. Another valley at the zone-boundary point k = (0.5, 0, −0.5), 0.13 eV further from the gap, is left out.", "Holes, at a point near k = (0.53, 0, −0.38): the conductivity mass is 0.58, and α uses ⟨√m⟩² = 0.63. Summed over the polar modes, α is 0.11, and with a mean phonon of 19 meV the length √(ħ/2mω) is 17.9 Å. The polaron is bound by 2.1 meV, and its mass is 0.59.", "With so narrow a calculated gap, ε∞ and a light band's mass can be far off, and the polarons' values with them.", "The remaining notes are on the crystal's structure and ground state.", "At its size, the gap in r²SCAN is typically 20 to 40% too narrow, by our tests, and can be under half the real one."]}, "run_times": {"this_property": ["r²SCAN DFPT Γ-point phonons, permittivity and Born charges with their ground state (22 atoms, 48 k-points, 144-point k-mesh for the density and further k-points of its own for the field's response): 4.0 min on 16 vCPUs (AMD EPYC).", "r²SCAN single point with band energies, 5 runs (22 atoms, 48 k-points): from 6 s (bands at 5 k-points) to 35 s (bands at 197 k-points) on 16 vCPUs, summing to 83 s.", "r²SCAN single point with band energies, 2 runs (22 atoms, 48 k-points, bands at 1 k-point): 34 s each on 4 vCPUs (Intel Xeon).", "Together these used 90 vCPU-minutes."]}}